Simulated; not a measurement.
{"formula": "La2NiCu3Sn4", "space_group": "P-4m2", "property": "optical response and colour of a metal", "method": {"name": "r²SCAN", "program": "dft", "known_error": "In our tests on 21 metals, its reflectance near 633 nm missed the measured one by 4 percentage points in the median, but by 19 to 28 in copper, TiN and AuAl₂, and in an earlier test by 38 in VN."}, "notes": ["The spectrum is that of independent particles, without local fields or spin–orbit coupling. The free electrons' damping isn't calculated, but taken as 0.1 eV. The transitions between bands are smeared by 0.1 eV, and their lifetimes, which would smooth peaks and dips, are left out.", "A reflectance is a flat surface's at normal incidence, and the colour is that of its mirror reflection in daylight. They and ε are means over polarisations. The film is free-standing and has that mean ε, and the sunlight is AM1.5G. The sphere is far smaller than the wavelength, and a value for a range is a mean over photon energy.", "r²SCAN puts the filled d bands of Cu too high, so any transitions from them begin too low, in a true metal by some tenths of an eV. r²SCAN misplaces the f levels of La, so the transitions from or to them are unreliable.", "The lowest plasmon is taken as the first energy at which ε₁ rises through zero with an ε₂ under 2, or under 5 if that zero is sharp. The strongest peak of energy loss can lie far higher. Over 8 eV ε₁ often grazes zero, so the plasmon can be many eV wide, and another zero could have counted. Its energy hasn't been tested against measurement."], "values": {"unscreened_plasma_energy_of_free_electrons_eV": 4.25, "least_unscreened_plasma_energy_over_polarisations_eV": 3.15, "polarisation_of_plasmon_and_onset": "across c", "lowest_plasmon_eV": 13.18, "interband_onset_eV": null, "reflectance_percent": {"450 nm": 46, "550 nm": 53, "633 nm": 53, "650 nm": 53}, "permittivity_at_633_nm": {"ε1": -1.2, "ε2": 18}, "interband_ε2": {"0.5 eV": 67, "0.75 eV": 27, "1 eV": 23, "1.25 eV": 21, "1.5 eV": 20, "2 eV": 17, "3 eV": 12, "5 eV": 8.8}, "plasmonic_quality_−ε1/ε2_at_633_nm": 0.07, "colour_CIELAB": {"L*": 77, "a*": -1, "b*": 6, "C*": 6}, "sunlight_absorbed_by_an_opaque_piece_percent": 42, "daylight_through_a_10_nm_film_percent": 28, "width_of_hyperbolic_range_eV": 0.0, "absorption_of_a_small_sphere_in_water_um2_per_um3": {"400 to 700 nm": 18, "700 to 1350 nm": 6.7}, "mean_interband_ε2_from_800_to_2500_nm": 27}, "structure": {"cell": {"a": 4.496, "c": 10.498}, "sites": [["La", "2g", 0, 0.5, 0.2368], ["Ni", "1a", 0, 0, 0], ["Cu", "1b", 0.5, 0.5, 0], ["Cu", "2g", 0, 0.5, 0.6354], ["Sn", "1c", 0.5, 0.5, 0.5], ["Sn", "1d", 0, 0, 0.5], ["Sn", "2g", 0, 0.5, 0.8795]], "relaxed_in": "r²SCAN", "starting_structure": "a calculated one from the Alexandria database"}, "ground_state": {"method": "r²SCAN", "program": "dft", "energy_above_hull_meV_per_atom": 27, "magnetic_order": "none"}, "notes_on_the_results": {"notes": ["The free electrons' plasma energy is 4.25 eV (4.7 across c and 3.1 along c). The plasmon is given for light polarised across c, where the crystal conducts best. With the transitions between bands, the lowest plasmon lies at 13.18 eV, where that polarisation's ε₁ rises through zero and ε₂, with the free electrons' part, is 0.61.", "For light polarised across c, the ε₂ of the transitions between bands is already over 1 at 0.3 eV, the lowest energy that is looked at, so no onset is given. A clear window, in which it stays under 1 just above the plasmon, is looked for only where the plasmon lies under 5 eV.", "At 633 nm, by axis, ε is −3.9 + 19i across c and 4.2 + 15i along c. Depending on the polarisation, it reflects 57% across c and 45% along c, a contrast of 12 points.", "The absorption of a small sphere of it in water has no strong, clear peak between 0.5 and 5 eV, but rises to 59 μm² per μm³ by 5 eV. The sphere's plasmon needs ε₁ near −3.5 and a small ε₂.", "From 1.37 eV to 3.86 eV, ε₁ is negative for one polarisation and positive for another. But to count as hyperbolic it has to be larger in size than ε₂ in both, and no such range is 0.05 eV wide. Within that stretch it comes nearest at 1.59 eV, where ε is −6.3 + 23i across c and 3.9 + 15i along c."]}, "run_times": {"this_property": ["r²SCAN single point with independent-particle optics (10 atoms, 294 k-points, 147-point k-mesh for the optics, 168 bands, k·p interpolation between the k-points): 1.9 min on 4 vCPUs (AMD EPYC)."]}}